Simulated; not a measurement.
{"title": "Co dissolved in IrSi", "series": ["Co in silicides, between the sites", "Co in silicides, on a metal's site", "Co in silicides, on a non-metal's site", "Guests in IrSi, between the sites", "Guests in IrSi, on the Ir site", "Guests in IrSi, on the Si site"], "method": "Plane-wave PAW DFT in our DFT code, in a neutral periodic cell of the ideal crystal, of fixed size, at 0 K, with no zero-point energy or spin–orbit coupling. The learned potential PET-OMat-S 1.0 proposed starting structures, and gives none of the values. r²SCAN relaxed them with quicker settings: a 2×2×2 k-mesh, a smearing of 0.2 eV, coarser grids, larger cores for a host's late metals, and plane waves that fade out around 390 eV. r²SCAN's energies are single points at those structures, on a 6×6×5 mesh (interpolated from a coarser one) with that cutoff at 570 eV and a search for lower electronic and magnetic states, and are extrapolated from a smearing of 0.1 eV to none. PBEsol, RPBE and optB86b-vdW gave single points on the coarse mesh, with spin only where r²SCAN has moments and with those structures stretched to each one's own lattice, and take r²SCAN's correction for the mesh.", "definitions": "A solution energy is that of putting one guest atom in the crystal, and is positive where that costs energy. The guest comes from hexagonal close-packed Co, whose atoms' moments, in μB, are 1.8 in r²SCAN, 1.6 in PBEsol, 1.6 in RPBE and 1.6 in optB86b-vdW. A removed host atom goes to a reservoir at either of two limits. Each is where the host meets that pure element (face-centred cubic Ir; diamond-cubic Si) or, if that comes first, where the other element's vacancies cost nothing. Each method has its own limits, which are named as in r²SCAN. These are outer bounds, which ignore antisites, the host's other compounds and any that the guest would form. A relaxation volume is by how much the defect would swell the crystal at a fixed shape (which the bulk modulus also assumes), from the cell's pressure. The strain energy is roughly what that swelling would take off the solution energy, and hasn't been taken off. A route's highest saddle includes the making of any vacancy, and so is its activation energy in equilibrium, along its easiest direction. Routes and sites that aren't listed aren't compared, and may be lower.", "known_errors": "These solution energies haven't been checked against measurements. Interstitials' barriers in compounds haven't been checked against measurements. In compounds, activation energies were on average 51% off the measured ones, and 9 of 10 were too high. That misses our mark for the values. In tests, a final mesh 1.6 times as dense moved 9 solution energies by 0.03 eV on average (0.9% of their size, and 0.06 eV at most). Cells of twice the size moved 15 solution energies by 0.05 eV on average (1.4% of their size, and 0.19 eV at most). VASP in our DFT code's place moved 9 solution energies by 0.01 eV on average (0.3% of their size, and 0.03 eV at most).", "doubts": ["Some of these results are doubtful; see the notes after them."], "host": {"name": "IrSi", "structure": "MnP type", "space_group": "Pnma (62)", "r²SCAN lattice constants, Å": [5.54, 3.259, 6.265], "r²SCAN bulk modulus, GPa": 242, "supercell": "96 sites, at least 11.61 Å from their images", "formation energy, eV per atom": {"r²SCAN": -0.73, "PBEsol": -0.73, "RPBE": -0.66, "optB86b-vdW": -0.65}, "r²SCAN mean Bader charges, e": {"Ir": -1.32, "Si": 1.32}, "r²SCAN chemical potentials, in eV from the pure elements'": {"Ir-rich": {"Ir": 0.0, "Si": -1.46}, "Si-rich": {"Ir": -1.46, "Si": 0.0}}}, "sites": {"on the Ir site": {"solution energy, eV": {"against pure Ir": {"r²SCAN": 0.58, "PBEsol": 0.32, "RPBE": 0.42, "optB86b-vdW": 0.35}, "Ir-rich": {"r²SCAN": 0.58, "PBEsol": 0.32, "RPBE": 0.42, "optB86b-vdW": 0.35}, "Si-rich": {"r²SCAN": -0.89, "PBEsol": -1.13, "RPBE": -0.9, "optB86b-vdW": -0.94}}, "agreement": "r²SCAN, PBEsol, RPBE and optB86b-vdW put its value against pure Ir from 0.32 to 0.58 eV, a spread of 45% of r²SCAN's value.", "in r²SCAN": {"guest's nearest atoms' distances, Å": {"Si": [2.38, 2.38, 2.38, 2.4, 2.54, 2.54], "Ir": [2.76, 2.78, 2.98, 2.98]}, "guest's Bader charge, e": -0.04, "guest's Bader volume, Å³": 11.7, "guest's moment, μB": 1.02, "relaxation volume, Å³": -3.7, "those distances in the perfect crystal, Å": {"Si": [2.4, 2.4, 2.44, 2.46, 2.56, 2.56], "Ir": [2.83, 2.83, 3.04, 3.04]}, "guest's distance from the site, Å": 0.01, "largest move of a host atom, Å": 0.07, "strain energy of the fixed cell, eV": 0.01, "atoms around the guest (x y z from it, Å)": "Si -1.02 1.59 1.44; Si -1.02 -1.59 1.44; Si -1.74 0.00 -1.63; Si 0.97 0.00 2.19; Si 1.74 -1.63 -0.87; Si 1.73 1.63 -0.88; Ir 2.70 0.00 0.54; Ir -2.72 0.00 0.59; Ir -0.03 1.57 -2.53; Ir -0.03 -1.57 -2.53; Ir -0.02 -3.22 0.01; Ir -0.02 3.22 0.01"}}, "on the Si site": {"solution energy, eV": {"against pure Si": {"r²SCAN": 2.77, "PBEsol": 3.13, "RPBE": 2.78, "optB86b-vdW": 2.92}, "Ir-rich": {"r²SCAN": 1.31, "PBEsol": 1.67, "RPBE": 1.46, "optB86b-vdW": 1.63}, "Si-rich": {"r²SCAN": 2.77, "PBEsol": 3.13, "RPBE": 2.78, "optB86b-vdW": 2.92}}, "agreement": "r²SCAN, PBEsol, RPBE and optB86b-vdW put its value against pure Si from 2.77 to 3.13 eV, a spread of 13% of r²SCAN's value.", "in r²SCAN": {"guest's nearest atoms' distances, Å": {"Ir": [2.51, 2.51, 2.58, 2.6, 2.68, 2.68], "Si": [2.56, 2.56, 3.24, 3.24]}, "guest's Bader charge, e": 0.47, "guest's Bader volume, Å³": 10.9, "guest's moment, μB": 2.11, "relaxation volume, Å³": 0.4, "those distances in the perfect crystal, Å": {"Ir": [2.4, 2.4, 2.44, 2.46, 2.56, 2.56], "Si": [2.71, 2.71]}, "guest's distance from the site, Å": 0.11, "largest move of a host atom, Å": 0.18, "strain energy of the fixed cell, eV": 0.0, "atoms around the guest (x y z from it, Å)": "Ir -0.96 1.78 1.47; Ir -0.96 -1.78 1.47; Si -1.88 1.54 -0.81; Si -1.88 -1.54 -0.81; Ir 1.88 0.00 -1.77; Ir -0.90 0.00 -2.44; Ir 1.83 1.76 0.86; Ir 1.83 -1.77 0.86; Si 0.10 3.24 -0.10; Si 0.10 -3.24 -0.10; Si -2.60 0.00 2.25"}}, "added, as an interstitial": {"solution energy, eV": {"r²SCAN": 1.07, "PBEsol": 0.78, "RPBE": 0.85, "optB86b-vdW": 0.72}, "agreement": "r²SCAN, PBEsol, RPBE and optB86b-vdW put it from 0.72 to 1.07 eV, a spread of 33% of r²SCAN's value.", "in r²SCAN": {"form": "The guest lies off the sites, 1.9 Å from the nearest.", "guest's nearest atoms' distances, Å": {"Si": [2.16, 2.16, 2.21, 2.25], "Ir": [2.54, 2.55, 2.55, 2.58, 2.58, 2.67]}, "guest's Bader charge, e": -0.6, "guest's Bader volume, Å³": 10.4, "guest's moment, μB": 0.77, "relaxation volume, Å³": 9.8, "atoms around the guest (x y z from it, Å)": "Si 0.09 -1.86 -1.09; Si 0.09 1.86 -1.09; Si 2.21 0.00 -0.06; Si -0.68 0.00 2.14; Ir -1.67 0.00 -1.91; Ir 1.09 1.90 1.31; Ir 1.09 -1.90 1.31; Ir -1.66 -1.84 0.72; Ir -1.66 1.84 0.72; Ir 1.06 0.00 -2.45; Si -3.33 0.00 -0.14", "strain energy of the fixed cell, eV": 0.05}}}, "compared": {"Ir-rich": {"lowest of these sites": {"r²SCAN": "Ir site", "PBEsol": "Ir site", "RPBE": "Ir site", "optB86b-vdW": "Ir site"}, "each route's highest saddle over the guest on its lowest site, eV": {"as an interstitial": {"r²SCAN": 2.5, "PBEsol": 2.8, "RPBE": 2.55, "optB86b-vdW": 2.73}, "by Ir vacancies": {"r²SCAN": 4.71, "PBEsol": 4.64, "RPBE": 4.15, "optB86b-vdW": 4.19}, "by Si vacancies": {"PBEsol": 3.96, "optB86b-vdW": 3.83}}, "lowest of these routes": {"r²SCAN": "as an interstitial", "PBEsol": "as an interstitial", "RPBE": "as an interstitial", "optB86b-vdW": "as an interstitial"}}, "Si-rich": {"lowest of these sites": {"r²SCAN": "Ir site", "PBEsol": "Ir site", "RPBE": "Ir site", "optB86b-vdW": "Ir site"}, "each route's highest saddle over the guest on its lowest site, eV": {"as an interstitial": {"r²SCAN": 3.96, "PBEsol": 4.25, "RPBE": 3.88, "optB86b-vdW": 4.03}, "by Ir vacancies": {"r²SCAN": 3.25, "PBEsol": 3.18, "RPBE": 2.82, "optB86b-vdW": 2.89}, "by Si vacancies": {"r²SCAN": 7.69, "PBEsol": 8.33, "RPBE": 7.28, "optB86b-vdW": 7.71}}, "lowest of these routes": {"r²SCAN": "by Ir vacancies", "PBEsol": "by Ir vacancies", "RPBE": "by Ir vacancies", "optB86b-vdW": "by Ir vacancies"}}}, "notes_on_the_results": {"doubts": ["The route by Si vacancies has doubts, which its own record lists."]}, "run_times": ["r²SCAN relaxation of the perfect supercell, in our DFT code (96 atoms): 40 s on 16 vCPUs (AMD EPYC).", "r²SCAN single points at the full cutoff, on the fine mesh with a search for lower electronic states, and on the coarse mesh, in our DFT code, 8 runs (96 to 97 atoms): 30 to 45 s each on one H100.", "single points in PBEsol, RPBE, optB86b-vdW, in our DFT code, 4 runs (96 to 97 atoms): 12 to 117 s each on one H100.", "relaxations of a reference crystal or molecule in each functional, in our DFT code, 8 runs (1 to 8 atoms): 8 to 105 s each on 8 vCPUs (AMD EPYC).", "a search for single sites' forms with the learned potential PET-OMat-S 1.0, which only proposes structures, 2 runs (96 atoms): 52 to 76 s each on 4 vCPUs (AMD EPYC).", "r²SCAN relaxations of one site, in our DFT code, 2 runs (96 atoms): 312 to 453 s each on 8 vCPUs (AMD EPYC 9755).", "a search for forms and paths with the learned potential PET-OMat-S 1.0, which only proposes structures, 2 runs (97 atoms): 421 to 578 s each on 8 vCPUs (Intel Xeon).", "a stretch of the search for the lowest path, which is many r²SCAN relaxations and elastic bands, in our DFT code (97 atoms): 510 s on one H100."]}